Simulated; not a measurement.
{"formula": "Cs2Hg3I8", "space_group": "Cm", "property": "Bader charges", "method": {"name": "r²SCAN+rVV10, with Bader's analysis of the density", "program": "our DFT code", "known_error": "In our tests on over 100 crystals, our DFT code's and VASP's mean charges of an element differed by 0.01 e in the median, and by about 0.3 e at most, in perchlorates, where our DFT code's match a calculation with all the electrons."}, "notes": ["Sites are numbered by element in the order of the structure's list, and are given only where an element's atoms differ by 0.05 e or more.", "A Bader charge is not an oxidation state: in a salt it's usually smaller, and in an alloy it also counts how the atoms share the space.", "Our own script averages the atoms' charges, and gives any maximum of the density on a bond between two like atoms of a non-metal or metalloid to those atoms.", "The values leave out spin–orbit coupling.", "The remaining notes are on the crystal's structure and ground state.", "The gap of a halide in r²SCAN+rVV10 is typically 25 to 35% too narrow, by our tests.", "With spin–orbit coupling a gap in r²SCAN+rVV10 is usually too narrow, so it needn't be nearer the real one than the gap without."], "values": {"mean_charges_e": {"Cs": 0.84, "Hg": 0.41, "I": -0.36}, "charges_of_unlike_sites_e": {"I1": -0.4, "I2": -0.38, "I3": -0.41, "I4": -0.34, "I5": -0.31}, "mean_basin_volumes_Å3": {"Cs": 40.7, "Hg": 27.9, "I": 49.8}}, "structure": {"cell": {"a": 7.37, "b": 21.858, "c": 7.665, "beta": 110.16}, "sites": [["Cs", "4b", 0, 0.1309, 0], ["Hg", "2a", 0.2257, 0, 0.5516], ["Hg", "4b", 0.3784, 0.1942, 0.6405], ["I", "2a", 0.3204, 0, 0.9272], ["I", "2a", 0.8759, 0, 0.2753], ["I", "4b", 0.0101, 0.3067, 1.0202], ["I", "4b", 0.4606, 0.3086, 0.4961], ["I", "4b", 0.4777, 0.0943, 0.4646]], "relaxed_in": "r²SCAN+rVV10", "starting_structure": "a calculated one from the Materials Project"}, "ground_state": {"method": "r²SCAN+rVV10", "program": "our DFT code", "energy_above_hull_meV_per_atom": 0, "magnetic_order": "none"}, "notes_on_the_results": {"notes": ["The basins leave out 3% of the cell, where the density is under 0.001 electrons per bohr³."]}, "run_times": {"this_property": ["Our DFT code, r²SCAN+rVV10 single point with Bader charges (13 atoms, 75 k-points): 34 s on 16 vCPUs (AMD EPYC)."]}}